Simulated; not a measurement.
{"formula": "Pb2VO2(SeO3)2Cl", "space_group": "P2_1", "property": "electric field gradients and quadrupole couplings", "method": {"name": "r²SCAN", "program": "dft", "known_error": "In our tests on 74 crystals, 83 quadrupole couplings of various elements lay typically 10% from the measured ones, and within 25% four times in five, though small ones can be far off."}, "notes": ["The gradients are for atoms at rest. Vzz is the tensor's principal value of largest size. A coupling is the size of eQVzz/h, for the isotope's tabulated quadrupole moment Q (Stone, IAEA, INDC(NDS)-0833, 2021). A site's number counts its element's sites in the structure's order.", "Spin–orbit coupling is left out, which can move the gradients at and beside Pb. In our tests it moved some heavy elements' by next to nothing, and Bi's in Bi₂Se₃ by over half.", "We haven't compared a gradient at Pb1 and Pb2 with measurement, so the known error doesn't cover it.", "The remaining notes are on the crystal's structure and ground state.", "The gap in r²SCAN is typically 20 to 30% too narrow, by our tests."], "caution": "Some of these results are doubtful; see the notes after them.", "values": {"sites": {"Pb1": {"Vzz_1e21_V_per_m2": -8.9, "asymmetry": 0.27}, "Pb2": {"Vzz_1e21_V_per_m2": 6.23, "asymmetry": 0.86}, "V": {"Vzz_1e21_V_per_m2": -6.01, "asymmetry": 0.68, "isotope": "51V", "quadrupole_coupling_size_MHz": 7.55, "highest_NQR_line_MHz": 1.54}, "Se1": {"Vzz_1e21_V_per_m2": -34.4, "asymmetry": 0.18}, "Se2": {"Vzz_1e21_V_per_m2": -36.0, "asymmetry": 0.15}, "Cl": {"Vzz_1e21_V_per_m2": -1.76, "asymmetry": 0.2, "Vzz_axis": "at 72° to its shortest bond (to Pb)", "isotope": "35Cl", "quadrupole_coupling_size_MHz": 3.48, "highest_NQR_line_MHz": 1.75}, "O1": {"Vzz_1e21_V_per_m2": 13.7, "asymmetry": 0.32, "isotope": "17O", "quadrupole_coupling_size_MHz": 8.5, "highest_NQR_line_MHz": 2.5}, "O2": {"Vzz_1e21_V_per_m2": 13.3, "asymmetry": 0.26, "isotope": "17O", "quadrupole_coupling_size_MHz": 8.25, "highest_NQR_line_MHz": 2.44}, "O3": {"Vzz_1e21_V_per_m2": 12.8, "asymmetry": 0.34, "isotope": "17O", "quadrupole_coupling_size_MHz": 7.9, "highest_NQR_line_MHz": 2.32}, "O4": {"Vzz_1e21_V_per_m2": 13.6, "asymmetry": 0.28, "isotope": "17O", "quadrupole_coupling_size_MHz": 8.41, "highest_NQR_line_MHz": 2.49}, "O5": {"Vzz_1e21_V_per_m2": 2.86, "asymmetry": 0.61, "isotope": "17O", "quadrupole_coupling_size_MHz": 1.77, "highest_NQR_line_MHz": 0.5}, "O6": {"Vzz_1e21_V_per_m2": 12.6, "asymmetry": 0.22, "isotope": "17O", "quadrupole_coupling_size_MHz": 7.81, "highest_NQR_line_MHz": 2.32}, "O7": {"Vzz_1e21_V_per_m2": 12.6, "asymmetry": 0.1, "isotope": "17O", "quadrupole_coupling_size_MHz": 7.81, "highest_NQR_line_MHz": 2.34}, "O8": {"Vzz_1e21_V_per_m2": -5.32, "asymmetry": 0.48, "isotope": "17O", "quadrupole_coupling_size_MHz": 3.29, "highest_NQR_line_MHz": 0.947}}}, "structure": {"cell": {"a": 8.404, "b": 5.297, "c": 10.774, "beta": 112.11}, "sites": [["Pb", "2a", 0.1771, 0, 0.1862], ["Pb", "2a", 0.2982, 0.4585, 0.5028], ["V", "2a", 0.3517, 0.4724, 0.94], ["Se", "2a", 0.1265, 0.963, 0.8052], ["Se", "2a", 0.4897, 0.4534, 0.2737], ["Cl", "2a", 0.1212, 0.9408, 0.4424], ["O", "2a", 0.0864, 0.4136, 0.2555], ["O", "2a", 0.1352, 0.2333, 0.8939], ["O", "2a", 0.1843, 0.7366, 0.934], ["O", "2a", 0.3268, 0.3848, 0.127], ["O", "2a", 0.3341, 0.5108, 0.7862], ["O", "2a", 0.4188, 0.709, 0.334], ["O", "2a", 0.4409, 0.2278, 0.3698], ["O", "2a", 0.4734, 0.1547, 0.969]], "relaxed_in": "r²SCAN", "starting_structure": "a measured one from the Crystallography Open Database"}, "ground_state": {"method": "r²SCAN", "program": "dft", "energy_above_hull_meV_per_atom": 0, "magnetic_order": "none"}, "notes_on_the_results": {"notes": ["By Löwdin's projections, Cl's p orbital along the axis of Vzz holds 1.89 electrons, and the two across it 1.82 each on average. These counts move charge from anions to cations, so they compare only between sites with like neighbours, and to about 0.03 electron. In our tests an imbalance of under 0.2 electron followed the gradient poorly.", "Where the asymmetry is near 1, Vzz's sign and axis say little."]}, "run_times": {"this_property": ["r²SCAN single point with electric field gradients (28 atoms, 96 k-points): 28 s on 16 vCPUs (AMD EPYC).", "r²SCAN single point (28 atoms, 96 k-points): 35 s on 16 vCPUs (AMD EPYC).", "Together these used 17 vCPU-minutes."]}}